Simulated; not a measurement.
{"material": "amorphous SiO₂/largely crystalline HfO₂ with an oxide layer of 50% Tc and 50% Yb", "family": "dipole layers between amorphous silica and largely crystalline hafnia", "design": {"dopant": "Tc", "codopant": "Yb", "share": 50}, "added_cations_1e14_per_cm2": {"Tc": 3.63, "Yb": 3.63}, "method": "Learned potentials made this structure. NEP89 quenched the two films, and PET-MAD relaxed them, and then, with every mass set to 25 u, melted the middle of the stack at 5000 K, held it at 3200 K for 4.5 ps, cooled it to 1400 K in 9 ps and then to 100 K, and relaxed it. r²SCAN in VASP at 420 eV (PAW, Γ point, dipole correction) then relaxed it for up to 12 steps, towards 0.12 eV/Å. Atoms tagged 0 stayed where the potentials put them, and those tagged 2 moved as one body. A threshold shift is the vacuum step of a blank, which is the same stack with a layer of HfO₂, less this stack's. The learned potential is poor for open 4f shells, so it melted Lu in place of Yb, and only the DFT relaxation tells the two apart. There Yb is trivalent, with its 4f electrons held in the core, so their levels are left out of the gap. In trials with Tc alone, no chain of bonds joined the silica to the hafnia in 8 of 11 cells. The shift of such a cell is that of two separate faces with the oxide between them, and not of a bonded gate stack. Our DFT code has no PAW file of Eu, Gd or Yb with 4f in the core, so VASP calculated these cells. The undoped ones are our DFT code's.", "check_against_measurements": "This method missed its check: for six elements, differences between mean shifts were 0.32 V off, where 0.25 was allowed and predicting no change gives 0.44. That supports a large change's direction, and not its size. The other quantities are unchecked. No measured shift was compared for Tc. No measured shift was compared for Yb.", "limits": "There is no silicon channel, gate metal or fixed charge, and the layer was put at the interface by hand. The potentials have no explicit long-range electrostatics. PET-MAD's energies favour large dipoles more than r²SCAN's do, so it probably exaggerates differences between layers. The slab's free faces can set its gap. The melt's height is fixed by an assumed volume for each oxide, which the added thickness mostly repeats.", "note": "This is one small glass. Its step scatters from glass to glass by 0.6 to 1.2 V, depending on the layer, so only the mean of many is a prediction. A state's shares are of its weight inside VASP's PAW spheres, and another division would give other shares.", "zero_of_the_shifts": "The blank only adds HfO₂ to HfO₂, which should shift nothing, yet its vacuum step lies 0.26 ± 0.05 V from that of the stack with no layer, for an unknown cause. So the zero of these shifts is unsure by about that much, and those from the blank were mostly more negative than the measured ones.", "left_out_of_the_mean_because": "the gap was under 0.2 eV", "r2SCAN": {"vacuum_step_hafnia_less_silica_eV": 1.307, "slab_gap_eV": 0.009, "highest_filled_state_shares": {"Si": 0.0, "O": 0.84, "Hf": 0.04, "Tc": 0.11, "Yb": 0.0}, "lowest_empty_state_shares": {"Si": 0.01, "O": 0.45, "Hf": 0.02, "Tc": 0.52, "Yb": 0.0}, "threshold_shift_V": -1.704, "largest_force_left_eV_per_angstrom": 1.243, "dopants": {"Tc": {"effective_coordination_number": 4.13, "oxygen_bond_angstrom": 1.757, "share_of_its_oxygens_on_Si": 0.21, "share_of_its_oxygens_on_Hf": 0.53}, "Yb": {"effective_coordination_number": 4.49, "oxygen_bond_angstrom": 2.174, "share_of_its_oxygens_on_Si": 0.37, "share_of_its_oxygens_on_Hf": 0.58}}, "Si_O_Si_bridges": 43, "oxygens_on_one_Si": 10, "O_O_bonds": 0}, "structure_from_the_learned_potentials": {"cell_angstrom": [10.5, 10.5, 32.0], "elements": "Si O O Si Si Si Si O O Si Si O Si O O O O O O Si O O Si O O O O Si O Si O Si O O O O O O Si O O O Si O Si O Si Si O Si O Si Si O O Si O O O O O O O Si O Si O O O O O O O O O O Hf O O O O O O Hf Hf O Hf Hf Hf Hf O Hf O O Hf Hf Hf O O O O O O Hf Hf O O O O O O O Hf O O Hf O O O O O Hf O Hf O O O O O O O Hf O Hf O Hf Hf O O O Hf O Hf Hf Tc O O O Yb O O O O O O O O Tc O O O Yb Yb Tc O O O Tc O O O Yb", "tags": "1110011111001010100011011001101010001010101110000111001010011011011101011112112112111111121112112111212211211121221112212111221212211211211122111111111111111111111111111111", "positions_angstrom": [[9.956, 0.792, 13.991], [3.95, 4.006, 10.939], [3.438, 7.789, 11.779], [3.596, 3.694, 6.766], [5.059, 10.08, 8.586], [4.79, 4.606, 12.176], [2.636, 6.513, 12.403], [10.14, 0.669, 12.386], [8.121, 4.13, 13.291], [0.164, 10.092, 11.269], [6.963, 6.134, 8.353], [6.933, 4.547, 8.644], [8.296, 8.979, 15.309], [4.485, 0.013, 5.376], [6.992, 1.292, 12.469], [4.47, 0.942, 7.89], [9.983, 10.489, 9.851], [0.477, 1.61, 8.033], [4.698, 9.013, 7.438], [1.615, 8.083, 7.225], [3.751, 5.489, 13.032], [10.314, 5.869, 9.471], [4.222, 6.594, 6.719], [10.298, 4.585, 11.663], [8.04, 3.685, 10.77], [10.227, 4.294, 7.375], [6.672, 10.283, 8.752], [4.565, 8.894, 11.47], [6.974, 9.861, 15.593], [5.058, 1.201, 6.372], [8.29, 6.291, 11.818], [3.952, 9.093, 5.974], [4.194, 10.339, 12.171], [4.401, 7.62, 5.438], [2.312, 8.982, 6.016], [0.42, 6.954, 7.152], [1.531, 6.741, 13.556], [8.428, 6.353, 7.651], [4.229, 2.973, 9.737], [5.656, 6.439, 7.461], [10.303, 8.624, 11.761], [4.059, 3.789, 8.314], [2.994, 0.764, 11.463], [4.314, 3.494, 17.054], [7.181, 3.231, 9.498], [4.502, 2.638, 5.922], [7.608, 0.792, 7.854], [0.862, 3.185, 7.85], [8.03, 2.126, 8.725], [6.788, 6.887, 11.262], [0.874, 1.273, 14.635], [0.809, 4.941, 10.359], [9.959, 5.845, 7.891], [2.048, 3.235, 6.75], [5.585, 3.486, 13.003], [10.395, 0.1, 8.287], [6.955, 7.066, 9.673], [1.39, 3.783, 9.277], [3.802, 5.15, 6.118], [4.501, 9.376, 9.914], [3.416, 1.617, 10.144], [8.996, 0.065, 7.424], [1.779, 10.282, 11.078], [2.293, 1.9, 14.147], [0.916, 9.347, 8.026], [8.677, 4.639, 11.864], [5.79, 2.545, 9.893], [6.057, 8.242, 11.811], [6.688, 1.162, 6.538], [1.949, 5.81, 11.073], [2.917, 7.122, 7.634], [5.884, 5.606, 11.539], [5.427, 0.998, 17.257], [1.348, 3.88, 22.022], [9.566, 2.009, 21.739], [6.82, 0.311, 26.624], [4.435, 8.962, 19.033], [0.664, 9.444, 21.719], [8.75, 6.088, 24.984], [4.036, 5.274, 21.753], [2.623, 8.675, 20.072], [10.014, 4.047, 24.243], [9.536, 9.878, 14.641], [0.55, 1.923, 18.166], [2.759, 7.008, 21.233], [7.952, 4.026, 18.881], [3.496, 5.177, 18.183], [5.934, 6.52, 21.765], [0.282, 2.458, 23.259], [5.347, 5.888, 25.494], [4.084, 2.66, 22.423], [5.655, 2.351, 23.767], [5.642, 2.417, 19.274], [3.66, 9.479, 25.452], [2.992, 7.906, 16.262], [10.389, 6.015, 23.563], [7.686, 7.666, 24.278], [9.367, 9.314, 19.268], [3.415, 3.44, 19.406], [5.455, 5.133, 18.867], [6.732, 4.889, 26.468], [6.573, 8.27, 22.507], [0.452, 7.589, 24.748], [5.58, 9.93, 25.434], [9.791, 0.134, 20.746], [0.849, 6.517, 21.675], [7.494, 2.754, 24.535], [6.288, 6.081, 23.717], [4.735, 7.422, 20.444], [3.365, 7.698, 22.971], [2.072, 2.551, 24.369], [9.217, 7.56, 22.917], [2.824, 0.623, 24.197], [6.145, 7.958, 25.604], [10.233, 5.399, 14.979], [0.308, 4.979, 20.393], [8.123, 1.145, 19.856], [6.465, 0.343, 23.817], [4.706, 4.175, 24.471], [6.284, 9.558, 19.417], [3.593, 6.619, 25.996], [2.897, 4.125, 23.401], [3.839, 8.575, 14.668], [10.114, 7.935, 18.097], [8.628, 9.345, 24.895], [9.972, 0.879, 24.339], [9.202, 4.673, 21.506], [8.984, 2.475, 26.574], [1.984, 3.59, 14.243], [1.92, 5.714, 23.962], [4.54, 1.365, 25.021], [8.139, 3.04, 20.817], [3.856, 10.435, 22.554], [8.262, 1.004, 25.455], [8.625, 10.031, 22.189], [10.228, 9.306, 23.618], [8.386, 4.13, 25.669], [10.384, 3.3, 19.349], [1.601, 1.116, 22.482], [3.892, 0.434, 19.601], [2.543, 7.746, 24.752], [1.538, 9.678, 24.5], [2.464, 10.492, 21.077], [4.888, 3.509, 20.857], [1.213, 4.701, 15.415], [3.537, 1.372, 14.928], [4.075, 7.07, 17.78], [2.455, 5.682, 16.309], [9.938, 7.247, 13.184], [9.899, 6.178, 18.909], [3.923, 9.467, 17.107], [1.167, 8.221, 16.941], [6.499, 2.172, 21.803], [6.571, 4.615, 21.141], [8.822, 1.918, 14.257], [9.546, 1.05, 17.411], [0.892, 3.547, 16.671], [7.173, 5.579, 18.809], [8.708, 8.594, 16.858], [2.181, 5.758, 19.51], [8.321, 7.688, 14.379], [7.82, 10.44, 18.067], [4.854, 10.275, 15.322], [7.135, 2.5, 13.61], [1.018, 0.775, 19.718], [7.357, 6.219, 17.275], [6.339, 2.092, 15.032], [4.301, 2.036, 18.089], [2.485, 1.832, 12.549], [2.648, 1.593, 17.669], [7.382, 6.811, 20.002], [6.632, 10.269, 21.646]]}, "structure_after_r2SCAN": {"cell_angstrom": [10.5, 10.5, 32.0], "elements": "Si O O Si Si Si Si O O Si Si O Si O O O O O O Si O O Si O O O O Si O Si O Si O O O O O O Si O O O Si O Si O Si Si O Si O Si Si O O Si O O O O O O O Si O Si O O O O O O O O O O Hf O O O O O O Hf Hf O Hf Hf Hf Hf O Hf O O Hf Hf Hf O O O O O O Hf Hf O O O O O O O Hf O O Hf O O O O O Hf O Hf O O O O O O O Hf O Hf O Hf Hf O O O Hf O Hf Hf Tc O O O Yb O O O O O O O O Tc O O O Yb Yb Tc O O O Tc O O O Yb", "tags": "1110011111001010100011011001101010001010101110000111001010011011011101011112112112111111121112112111212211211121221112212111221212211211211122111111111111111111111111111111", "positions_angstrom": [[10.018, 1.078, 14.016], [4.036, 4.069, 10.95], [3.38, 7.915, 11.753], [3.596, 3.694, 6.766], [5.059, 10.08, 8.586], [4.818, 4.717, 12.197], [2.621, 6.612, 12.36], [10.105, 0.877, 12.405], [8.118, 4.382, 13.3], [0.118, 10.238, 11.338], [6.963, 6.134, 8.353], [6.933, 4.547, 8.644], [8.401, 9.292, 15.395], [4.485, 0.013, 5.376], [6.932, 1.468, 12.762], [4.47, 0.942, 7.89], [10.0, 10.537, 9.862], [0.477, 1.61, 8.033], [4.698, 9.013, 7.438], [1.615, 8.083, 7.225], [3.776, 5.642, 12.991], [10.324, 5.884, 9.465], [4.222, 6.594, 6.719], [10.296, 4.589, 11.624], [7.991, 3.765, 10.794], [10.227, 4.294, 7.375], [6.672, 10.283, 8.752], [4.541, 8.996, 11.476], [7.06, 10.156, 15.6], [5.058, 1.201, 6.372], [8.332, 6.432, 11.768], [3.952, 9.093, 5.974], [4.204, 10.462, 12.141], [4.401, 7.62, 5.438], [2.312, 8.982, 6.016], [0.42, 6.954, 7.152], [1.533, 6.829, 13.524], [8.428, 6.353, 7.651], [4.241, 3.01, 9.753], [5.656, 6.439, 7.461], [10.234, 8.787, 11.866], [4.059, 3.789, 8.314], [2.976, 0.902, 11.529], [4.574, 3.905, 17.215], [7.184, 3.233, 9.507], [4.502, 2.638, 5.922], [7.608, 0.792, 7.854], [0.862, 3.185, 7.85], [8.03, 2.126, 8.725], [6.797, 6.992, 11.244], [0.924, 1.61, 14.625], [0.827, 4.958, 10.351], [9.959, 5.845, 7.891], [2.048, 3.235, 6.75], [5.594, 3.655, 13.134], [10.395, 0.1, 8.287], [6.927, 7.101, 9.645], [1.39, 3.783, 9.277], [3.802, 5.15, 6.118], [4.467, 9.413, 9.904], [3.376, 1.691, 10.154], [8.996, 0.065, 7.424], [1.739, 10.423, 11.211], [2.374, 2.2, 14.186], [0.916, 9.347, 8.026], [8.681, 4.759, 11.834], [5.793, 2.536, 9.889], [6.033, 8.326, 11.784], [6.688, 1.162, 6.538], [1.964, 5.84, 11.048], [2.917, 7.122, 7.634], [5.943, 5.688, 11.576], [5.584, 1.34, 17.371], [1.578, 4.349, 22.145], [9.817, 2.506, 21.833], [7.04, 0.803, 26.721], [4.643, 9.378, 19.142], [0.915, 10.003, 21.86], [8.97, 6.579, 25.081], [4.274, 5.744, 21.873], [2.858, 9.16, 20.208], [10.234, 4.539, 24.34], [9.617, 10.205, 14.722], [0.816, 2.356, 18.263], [2.994, 7.452, 21.344], [8.215, 4.533, 19.053], [3.707, 5.573, 18.31], [6.137, 7.034, 21.915], [0.471, 2.967, 23.402], [5.567, 6.38, 25.591], [4.306, 3.154, 22.538], [5.875, 2.864, 23.896], [5.915, 2.91, 19.354], [3.88, 9.971, 25.549], [3.101, 8.277, 16.435], [10.605, 6.52, 23.7], [7.906, 8.158, 24.375], [9.571, 9.799, 19.365], [3.659, 3.879, 19.559], [5.652, 5.612, 19.008], [6.952, 5.381, 26.565], [6.777, 8.77, 22.626], [0.672, 8.08, 24.845], [5.8, 10.422, 25.531], [9.989, 0.66, 20.862], [1.079, 6.985, 21.785], [7.714, 3.246, 24.632], [6.523, 6.565, 23.812], [4.939, 7.877, 20.539], [3.609, 8.165, 23.066], [2.292, 3.042, 24.466], [9.442, 8.055, 23.034], [3.044, 1.114, 24.294], [6.365, 8.45, 25.701], [10.336, 5.66, 15.097], [0.545, 5.459, 20.508], [8.347, 1.639, 19.969], [6.685, 0.835, 23.914], [4.926, 4.666, 24.568], [6.474, 9.996, 19.479], [3.813, 7.111, 26.093], [3.138, 4.633, 23.518], [3.883, 8.891, 14.806], [10.233, 8.371, 18.21], [8.848, 9.837, 24.992], [10.192, 1.371, 24.436], [9.443, 5.108, 21.598], [9.204, 2.966, 26.67], [2.149, 3.88, 14.373], [2.14, 6.205, 24.059], [4.76, 1.857, 25.118], [8.36, 3.532, 20.954], [4.074, 10.931, 22.635], [8.482, 1.495, 25.552], [8.846, 10.527, 22.29], [10.438, 9.803, 23.762], [8.606, 4.622, 25.766], [10.726, 3.792, 19.401], [1.804, 1.592, 22.577], [4.14, 0.915, 19.689], [2.763, 8.238, 24.849], [1.758, 10.169, 24.597], [2.687, 10.982, 21.14], [5.126, 4.002, 20.984], [1.376, 5.082, 15.502], [3.61, 1.584, 14.922], [4.248, 7.472, 17.901], [2.665, 6.044, 16.37], [9.929, 7.338, 13.231], [10.11, 6.648, 19.061], [3.998, 9.861, 17.237], [1.238, 8.541, 16.98], [6.72, 2.702, 21.93], [6.805, 5.134, 21.189], [8.877, 2.223, 14.284], [9.778, 1.51, 17.511], [1.074, 3.986, 16.799], [7.373, 6.066, 19.041], [8.852, 9.015, 16.952], [2.429, 6.198, 19.631], [8.42, 7.984, 14.473], [8.052, 10.895, 18.22], [4.972, 10.578, 15.442], [7.155, 2.753, 13.779], [1.234, 1.223, 19.823], [7.618, 6.723, 17.526], [6.463, 2.458, 15.254], [4.559, 2.445, 18.243], [2.546, 2.046, 12.582], [2.874, 2.072, 17.769], [7.606, 7.311, 20.197], [6.834, 10.738, 21.792]]}, "run_times": ["melt and quench of 2 cells with the learned potential PET-MAD, 64 runs (172 atoms): 3,918 to 6,129 s each on 4 vCPUs (AMD EPYC).", "r²SCAN relaxation in VASP, 125 runs (172 atoms): 1,512 to 23,569 s each on 16 vCPUs (AMD EPYC, Intel Xeon).", "HSE06 single point in VASP, 4 runs (172 atoms): 1,584 to 2,868 s each on 16 vCPUs (AMD EPYC).", "r²SCAN relaxation in VASP, with no result as it passed its time limit, 2 runs: 24,004 s each on 16 vCPUs (AMD EPYC)."]}